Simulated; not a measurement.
{"material": "amorphous Ga₁₇Te₅₀S₃₃", "family": "infrared chalcogenide glasses", "design": {"base": "Te", "second": "Ga", "second_percent": 17, "third": "S", "third_percent": 33, "fourth": null, "fourth_percent": 0}, "nominal_atomic_percent": {"Ga": 17.0, "S": 33.0, "Te": 50.0}, "method": "One cell of this glass, which learned potentials quenched from the melt and DFT then relaxed. One cell's values scatter about the glass's. The melts were cooled under a load, which was chosen to bring six trial glasses near their measured densities. So fast a quench leaves more disorder than a real glass has, and the composition may really crystallise or unmix. VASP then calculated the cells in r²SCAN+rVV10 at one k-point, without spin. A cell counts as relaxed if no force is over 0.15 eV/Å. A learned potential proposes how the ions follow a strain or a field, and directions in which it slides are pinned. That can leave one cell's modulus a fifth too high. The moduli are Voigt's averages, an upper bound. Neighbours are counted within 0.4 Å of the sum of their covalent radii but not across four-membered rings, and their means are over the atoms. The mean bond length averages each kind of bond's median. The formation energy is from the elements' crystals and molecules, whose runs had their own cutoff and k-meshes, with no correction. The electrons' responses are plain r²SCAN's. The spectrum is of independent electrons on a finer mesh, with the empty bands raised by HSE06's shift. Tauc's line is fitted where α is 100,000 to 400,000 per cm. The index is at 1550 nm, from that spectrum alone. The index leaves out the defects' absorption, below the Tauc gap or under 0.25 eV in r²SCAN. A nearly gapless cell's index can be a fifth from the others'.", "check_against_measurements": {"summary": "Against measurements on chalcogenide films and glasses, this method's mean error, and its root-mean-square error in a change, were: density 3% low and 4% (32 cases, and 1 with no value); Young's modulus 14% low and 20% (32 cases); index 7% high and 11% (18 cases); dielectric constant κ 4% high and 24% (8 cases, and 2 with no value); Tauc gap 22% low and 29% (27 cases). Over amorphous materials of all sorts, they were 1% high and 2% for 50 bond lengths, and 1% high and 13% for 53 coordination numbers. Between like materials the Tauc gap did no better than predicting no change. There were too few cases to judge dielectric constant κ. No formation energy or thermal conductivity was compared.", "properties": {"density": {"bar": "met", "least_change_taken_as_resolved": "10%"}, "Young's modulus": {"bar": "missed, with an error in a change of 20%, against a bar of 13% and 44% for predicting no change", "least_change_taken_as_resolved": "22%"}, "refractive index": {"bar": "missed, with an error in a change of 11%, against a bar of 3.5% and 22% for predicting no change", "least_change_taken_as_resolved": "13%"}, "mean bond length": {"bar": "missed, with an error in a change of 2.7% among films, against a bar of 2% and 22% for predicting no change", "least_change_taken_as_resolved": "4%"}, "mean coordination number": {"bar": "missed, with an error in a change of 13% (15% among films), against a bar of 10% and 69% for predicting no change", "least_change_taken_as_resolved": "17%"}}, "failed": {"Tauc gap, between like materials": "an error in a change of 29%, against a bar of 9% and 24% for predicting no change"}}, "caution": "Some of these results are doubtful; see the notes after them.", "atoms_in_the_cell": {"Ga": 18, "S": 34, "Te": 52}, "density_g_per_cm3": 4.696, "mean_coordination": 2.596, "mean_bond_length_angstrom": 2.514, "formation_energy_ev_per_atom": -0.229, "failures": ["It gave no elastic constants. The learned potential, which proposes the ions' moves, kept sliding into other minima."], "structure_from_the_learned_potential": {"cubic_cell_side_angstrom": 14.585, "positions_angstrom": {"Ga": [[14.572, 2.59, 8.218], [12.128, 4.034, 9.341], [0.247, 6.443, 9.283], [0.06, 4.951, 12.343], [4.499, 14.307, 5.701], [2.281, 2.475, 4.901], [4.821, 9.96, 1.177], [11.668, 5.405, 13.187], [2.798, 7.892, 1.66], [7.351, 4.79, 4.303], [6.329, 6.813, 1.397], [5.707, 2.942, 5.839], [10.758, 7.033, 10.169], [9.475, 5.225, 1.508], [13.599, 8.376, 11.981], [3.309, 1.736, 8.268], [5.166, 7.846, 4.572], [3.823, 4.96, 3.428]], "S": [[1.557, 5.835, 10.985], [5.335, 1.898, 9.295], [6.402, 0.834, 6.032], [9.831, 9.126, 10.263], [9.95, 6.58, 12.308], [0.987, 9.427, 11.627], [3.718, 6.331, 5.232], [12.945, 7.676, 9.927], [0.889, 3.62, 13.989], [9.221, 3.948, 3.368], [12.473, 1.884, 8.756], [7.189, 4.494, 6.508], [10.218, 5.161, 9.046], [3.144, 0.539, 3.981], [10.726, 7.04, 2.339], [1.62, 2.232, 9.643], [1.302, 7.917, 7.933], [0.302, 1.882, 6.012], [3.554, 3.327, 6.621], [13.588, 6.695, 13.541], [6.066, 9.25, 6.09], [3.942, 9.213, 3.202], [11.168, 4.239, 0.404], [2.974, 9.397, 14.582], [3.015, 14.244, 7.438], [6.681, 8.884, 0.582], [4.131, 6.017, 1.362], [5.581, 3.48, 3.524], [1.88, 3.885, 3.236], [4.988, 12.242, 4.901], [7.606, 5.344, 0.292], [7.078, 6.98, 3.59], [13.851, 4.85, 7.998], [12.67, 3.958, 11.651]], "Te": [[0.71, 7.471, 5.125], [12.642, 8.179, 5.567], [4.562, 7.858, 8.697], [4.726, 0.596, 11.193], [8.166, 13.722, 10.777], [11.06, 13.265, 13.999], [12.076, 1.335, 3.656], [8.866, 7.709, 7.004], [5.725, 4.675, 11.152], [5.244, 12.541, 1.368], [11.626, 14.336, 11.475], [13.588, 2.113, 14.415], [10.231, 1.117, 0.46], [1.667, 11.624, 2.756], [14.003, 11.377, 6.256], [10.699, 9.846, 2.387], [4.61, 12.455, 12.972], [4.209, 8.628, 11.3], [8.982, 3.056, 11.377], [9.974, 8.541, 14.024], [9.614, 10.33, 6.487], [9.664, 1.243, 5.113], [10.146, 13.684, 6.878], [3.613, 3.584, 12.55], [8.834, 1.449, 9.141], [14.006, 12.338, 1.289], [1.286, 13.331, 4.814], [4.26, 10.707, 6.658], [11.09, 12.698, 2.878], [13.213, 3.472, 4.936], [0.416, 11.751, 12.377], [8.145, 10.132, 3.652], [7.336, 8.11, 9.28], [8.398, 12.911, 3.774], [8.044, 1.402, 13.387], [6.889, 12.239, 8.818], [4.328, 12.662, 9.941], [11.107, 6.079, 4.592], [12.844, 13.514, 7.658], [0.213, 0.752, 1.871], [6.08, 7.006, 12.583], [7.876, 12.443, 0.433], [11.061, 10.757, 8.987], [0.939, 13.089, 9.977], [7.28, 11.358, 12.5], [0.37, 7.178, 2.33], [0.697, 10.289, 8.685], [14.257, 0.303, 12.161], [11.974, 10.213, 12.946], [13.66, 9.437, 0.848], [4.347, 1.961, 0.157], [2.576, 0.009, 14.07]]}}, "structure_relaxed_by_dft": {"cubic_cell_side_angstrom": 14.699, "positions_angstrom": {"Ga": [[0.106, 2.621, 8.243], [12.372, 4.103, 9.381], [0.283, 6.523, 9.497], [14.678, 5.043, 12.552], [4.669, 14.294, 5.809], [2.335, 2.354, 4.962], [4.832, 10.168, 1.313], [11.647, 5.466, 13.248], [2.804, 8.029, 1.855], [7.36, 4.897, 4.312], [6.336, 6.998, 1.456], [5.768, 2.939, 5.793], [10.886, 6.986, 10.281], [9.503, 5.334, 1.489], [13.672, 8.451, 12.209], [3.478, 1.729, 8.378], [5.126, 7.844, 4.679], [3.84, 4.941, 3.406]], "S": [[1.531, 5.975, 11.266], [5.418, 1.916, 9.595], [6.539, 0.828, 5.939], [9.941, 9.134, 10.397], [9.92, 6.541, 12.318], [0.981, 9.542, 11.896], [3.652, 6.295, 5.219], [13.078, 7.734, 10.123], [0.886, 3.741, 14.187], [9.227, 4.051, 3.357], [12.707, 1.955, 8.802], [7.202, 4.53, 6.521], [10.542, 5.294, 8.843], [3.203, 0.352, 4.155], [10.804, 7.03, 2.5], [1.733, 2.215, 9.69], [1.459, 8.02, 8.178], [0.301, 1.922, 6.022], [3.644, 3.261, 6.66], [13.566, 6.743, 13.755], [5.681, 9.085, 6.637], [3.993, 9.339, 3.388], [11.183, 4.299, 0.385], [2.895, 9.587, 0.24], [3.294, 14.282, 7.635], [6.643, 9.057, 0.612], [4.135, 6.161, 1.417], [5.662, 3.524, 3.497], [1.979, 3.727, 3.237], [5.171, 12.121, 5.19], [7.658, 5.636, 0.259], [7.081, 7.13, 3.687], [14.166, 4.923, 8.112], [12.76, 4.021, 11.754]], "Te": [[0.544, 7.571, 5.205], [12.574, 8.131, 5.691], [5.06, 7.187, 8.293], [4.822, 0.309, 11.321], [8.102, 13.575, 10.767], [11.053, 13.395, 13.936], [12.17, 1.585, 3.608], [9.061, 8.041, 6.946], [5.76, 4.88, 11.396], [5.214, 12.735, 1.449], [11.775, 14.487, 11.485], [13.711, 2.209, 14.611], [10.373, 1.256, 0.122], [1.7, 11.618, 2.779], [14.219, 11.244, 6.418], [10.639, 9.858, 2.53], [4.606, 12.002, 12.668], [3.992, 8.452, 10.461], [9.229, 2.913, 10.826], [9.991, 8.614, 14.388], [9.492, 10.784, 6.707], [9.772, 1.326, 4.947], [10.245, 14.354, 7.126], [3.568, 3.818, 12.701], [8.448, 1.287, 8.695], [14.181, 12.372, 1.253], [1.413, 13.124, 5.06], [3.791, 10.792, 6.643], [11.179, 12.729, 2.902], [13.34, 3.64, 4.973], [0.362, 11.892, 12.424], [8.081, 10.378, 3.763], [7.772, 8.069, 9.393], [8.503, 13.18, 3.657], [8.25, 1.682, 13.121], [6.997, 12.08, 8.781], [4.33, 12.666, 9.864], [11.106, 5.932, 4.695], [13.369, 13.345, 8.113], [0.685, 0.683, 1.568], [5.836, 7.508, 12.321], [7.84, 12.786, 0.676], [11.122, 10.831, 9.082], [0.819, 13.343, 10.043], [7.373, 11.534, 12.669], [0.348, 7.257, 2.452], [0.627, 10.181, 8.868], [14.34, 0.469, 12.253], [11.939, 10.214, 13.173], [13.605, 9.535, 0.971], [4.533, 2.084, 0.007], [2.634, 0.167, 14.299]]}}, "notes_on_the_results": {"known_limit": "A later test found that the cells of amorphous Ga₁₇Te₅₀S₃₃ have partly unmixed. On average, Te is 81% of the atoms in a cell's richer half and 27% in the other, where a random mix would give about 58% and 42%. The means over the cells may therefore depend on their size, and needn't be a uniform film's. "}, "run_times": ["melt and quench on a learned NEP in LAMMPS, and an anneal on PET-MAD-S 1.6, 6 runs (96 to 104 atoms): 1,202 to 1,446 s each on 4 vCPUs (AMD EPYC).", "r²SCAN+rVV10 relaxation in VASP, 6 runs (96 to 104 atoms): 453 to 2,313 s each on 16 vCPUs (AMD EPYC, Intel Xeon).", "a step, with no result, 4 runs: 87 to 154 s each on 16 vCPUs (AMD EPYC, Intel Xeon).", "r²SCAN+rVV10 elastic constants in VASP, 5 runs (96 to 104 atoms): 868 to 2,681 s each on 16 vCPUs (AMD EPYC, Intel Xeon).", "HSE06 levels in VASP, 4 runs (96 to 104 atoms): 171 to 261 s each on 16 vCPUs (AMD EPYC).", "r²SCAN optical spectrum in VASP, 4 runs (96 to 104 atoms): 864 to 1,193 s each on 16 vCPUs (AMD EPYC, Intel Xeon).", "r²SCAN+rVV10 elastic constants in VASP, with no result: 354 s on 16 vCPUs (Intel Xeon)."]}